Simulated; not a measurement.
{"formula": "BaLaSb2Te6", "space_group": "P2_1/c", "property": "spin–orbit splittings at the band edges", "method": {"name": "r²SCAN with spin–orbit coupling", "program": "dft", "known_error": "In our tests on 11 semiconductors with no atom heavier than tellurium, r²SCAN's split-off energies were typically 5% under the measured ones (in Carrier and Wei, arXiv:cond-mat/0403409), while its gaps are usually too narrow, and its spin splittings have had only one test against measurement (Sakano et al., arXiv:1205.3005)."}, "notes": ["The bands, and so the gap, were made self-consistent with spin–orbit coupling, with no atom moved.", "The crystal has an inversion, which with time reversal keeps every level twofold, so no band's spins are split.", "Coordinates of k are in the reciprocal axes of the conventional cell.", "The remaining notes are on the crystal's structure and ground state.", "Without spin–orbit coupling, a narrow gap in r²SCAN+rVV10 of a compound of Sb, Te, Hg or Tl can be too wide as well as too narrow."], "structure": {"cell": {"a": 4.568, "b": 16.243, "c": 18.278, "beta": 92.72}, "sites": [["Ba", "4e", 0.2441, 0.2131, 0.3303], ["La", "4e", 0.2212, 0.1291, 0.5928], ["Sb", "4e", 0.2173, 0.6208, 0.472], ["Sb", "4e", 0.2424, 0.5214, 0.6957], ["Te", "4e", 0.1899, 0.5355, 0.2051], ["Te", "4e", 0.2153, 0.0787, 0.9126], ["Te", "4e", 0.262, 0.1645, 0.1303], ["Te", "4e", 0.2642, 0.7115, 0.0206], ["Te", "4e", 0.2675, 0.6751, 0.7786], ["Te", "4e", 0.3022, 0.0163, 0.4365]], "relaxed_in": "r²SCAN+rVV10", "starting_structure": "a guess, made by putting other elements into another crystal's structure, and relaxing or resizing it with learned potentials"}, "values": {"r²SCAN_gap_without_the_coupling_eV": 0.21, "r²SCAN_gap_with_the_coupling_eV": 0.18, "valence_top_at": "near k = (0.48, 0.42, −0.04)", "conduction_bottom_at": "near k = (0.01, 0, 0.38)", "valence_spin_splitting_meV": 0, "valence_spin_splitting_coefficient_α_eV_Å": 0, "conduction_spin_splitting_meV": 0, "conduction_spin_splitting_coefficient_α_eV_Å": 0}, "ground_state": {"method": "r²SCAN+rVV10", "program": "dft", "energy_above_hull_meV_per_atom": 0, "magnetic_order": "none"}, "notes_on_the_results": {"notes": ["Without the coupling, neither edge is a threefold level that lies clear of the other bands, so no split-off energy is given."]}, "run_times": {"this_property": ["r²SCAN single point (40 atoms, 8 k-points): 43 s on 4 vCPUs (Intel Xeon).", "r²SCAN single point (40 atoms, 28 k-points): 33 s on 16 vCPUs (Intel Xeon).", "r²SCAN single point with band energies, 4 runs (40 atoms, 16 k-points): from 87 s (bands at 17 k-points) to 2.9 min (bands at 70 k-points) on 16 vCPUs (Intel Xeon), summing to 8.1 min.", "r²SCAN+SOC single point with band energies (40 atoms, 12 k-points, with a search for the band edges over many further k-points): 3.0 min on 16 vCPUs (Intel Xeon).", "Together these used 3.2 vCPU-hours."]}}